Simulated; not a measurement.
{"formula": "Fe3V(PO4)4", "space_group": "Pm", "property": "band gap and magnetic moments under pressure", "method": {"name": "r²SCAN+U (U = 2.5 eV on Fe and 1 eV on V), from cells of slightly less and more volume with the shape and atoms relaxed, at 0 K", "program": "dft", "known_error": "In our tests of r²SCAN on nine mostly stiff crystals without moments, the gap's dE/d ln V was on average 1.0 eV from the measured one and its dE/dP 7 meV per GPa, though a soft crystal's error per GPa can be many times that, and those tests say nothing of a magnet's slopes."}, "notes": ["The remaining notes are on the crystal's structure and ground state.", "In our tests on oxides, the gap in r²SCAN with a U missed measured ones by 0.5 eV on average, and was about as often too wide as too narrow.", "r²SCAN+U can choose the wrong magnetic order, or give one to a crystal that really has none."], "structure": {"cell": {"a": 4.824, "b": 5.812, "c": 9.878, "beta": 89.78}, "sites": [["Fe", "1a", 0, 0, 0], ["Fe", "1a", 0.4215, 0, 0.4985], ["Fe", "1b", 0.5009, 0.5, 0.9522], ["V", "1b", 0.9306, 0.5, 0.4565], ["P", "1a", 0.5537, 0, 0.8206], ["P", "1a", 0.8661, 0, 0.3216], ["P", "1b", 0.0521, 0.5, 0.1301], ["P", "1b", 0.3642, 0.5, 0.6319], ["O", "1a", 0.1759, 0, 0.3459], ["O", "1a", 0.244, 0, 0.8454], ["O", "1a", 0.616, 0, 0.6702], ["O", "1a", 0.8054, 0, 0.1709], ["O", "1b", 0.1103, 0.5, 0.2803], ["O", "1b", 0.3018, 0.5, 0.7817], ["O", "1b", 0.6719, 0.5, 0.6049], ["O", "1b", 0.7429, 0.5, 0.1055], ["O", "2c", 0.2004, 0.2956, 0.0556], ["O", "2c", 0.2158, 0.2957, 0.557], ["O", "2c", 0.7005, 0.2047, 0.895], ["O", "2c", 0.719, 0.2052, 0.3953]], "relaxed_in": "r²SCAN+U (U = 2.5 eV on Fe and 1 eV on V)", "starting_structure": "a calculated one from the Materials Project"}, "values": {"gap_slope_with_pressure_meV_per_GPa": -17.9, "gap_slope_with_log_volume_eV": 1.11, "least_direct_gap_slope_with_log_volume_eV": 1.12, "log_moment_slope_with_log_volume": 0.04, "hydrostatic_bulk_modulus_GPa": 61.9}, "ground_state": {"method": "r²SCAN+U", "program": "dft", "energy_above_hull_meV_per_atom": 12, "band_gap_eV": 1.19, "magnetic_order": "antiferromagnetic"}, "notes_on_the_results": {"notes": ["With 2% less and more volume (steps of 0.02 in ln V), and the shape and atoms relaxed, in the same magnetic order, the pressure changes by +1.26 and −1.22 GPa, which is a bulk modulus of 61.9 GPa. Each 1% of volume changes a by 0.33%, b by 0.42% and c by 0.25%, and the angles too.", "The r²SCAN+U gap changes by −21 meV when squeezed and by +23 meV when stretched, so dE/d ln V is 1.11 eV and dE/dP is −17.9 meV per GPa.", "The least direct gap changes by −22 meV when squeezed and by +23 meV when stretched, so its dE/d ln V is 1.12 eV and its dE/dP is −18.1 meV per GPa.", "The integral of the spin density's size, which is 0.68 μB per atom, changes by −0.08% when squeezed and by +0.09% when stretched, so d ln m/d ln V is 0.04."]}, "run_times": {"this_property": ["r²SCAN+U relaxation in a fixed cell, 7 runs (48 atoms, 64 k-points, spin-polarised): from 79 s (3 steps) to 3.5 min (6 steps) on 16 vCPUs (AMD EPYC), summing to 18 min.", "r²SCAN+U single point with band energies, 3 runs (48 atoms, 64 k-points, bands at 37 k-points, spin-polarised): 68 to 95 s each on 16 vCPUs (AMD EPYC), summing to 4.0 min.", "Together these used 6.0 vCPU-hours."]}}